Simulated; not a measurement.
{"formula": "ZnSnN2", "space_group": "I-42d", "property": "large polarons", "method": {"name": "r²SCAN, by Fröhlich's model and Feynman's solution of it, from the band masses, the Born charges and the vibrations at Γ", "program": "dft", "known_error": "In our tests on six simple semiconductors and halides, the electrons' coupling lay within 20% of the value that follows from measurements in five (listed by Devreese, arXiv:cond-mat/0004497) and was half of it in CuCl (whose measured phonon we took from memory), and holes, edges of d or f bands and compounds of Pb, Bi or Po weren't tested."}, "notes": ["Spin–orbit coupling is left out. Where an edge is made of the levels of Sn, other than s levels, it can change that carrier's mass severalfold, and the other values change with the mass.", "Masses are in electron masses, at the polar phonons' energy from each band edge, and α is the Fröhlich coupling. The model leaves out short-range forces, which can trap a carrier whatever its α."], "caution": "Some of these results are doubtful; see the notes after them.", "values": {"electron_frohlich_coupling": 0.154, "electron_polaron_binding_meV": 11, "electron_polaron_mass_m_e": 0.069, "hole_frohlich_coupling": 0.641, "hole_polaron_binding_meV": 47, "hole_polaron_mass_m_e": null, "mean_longitudinal_polar_phonon_meV": 73}, "structure": {"cell": {"a": 4.745, "c": 9.575}, "sites": [["Zn", "4a", 0, 0, 0], ["Sn", "4b", 0, 0, 0.5], ["N", "8d", 0.2468, 0.25, 0.125]], "relaxed_in": "r²SCAN", "starting_structure": "a calculated one from the Open Quantum Materials Database"}, "ground_state": {"method": "r²SCAN", "program": "dft", "energy_above_hull_meV_per_atom": 8, "magnetic_order": "none"}, "notes_on_the_results": {"notes": ["ε∞ is 8.26 and ε₀ is 13.4, and 1/ε∞ − 1/ε₀, as a mean over directions, is 0.0462. The longitudinal polar modes that screen most lie between 59 and 84 meV.", "Electrons, at Γ: the conductivity mass is 0.067, and α uses ⟨√m⟩² = 0.058. Summed over the polar modes, α is 0.15, and with a mean phonon of 73 meV the length √(ħ/2mω) is 30.0 Å. The polaron is bound by 11.2 meV, and its mass is 0.069.", "Holes, at Γ: the conductivity mass is 1.1, and α uses ⟨√m⟩² = 1.0, over 3 bands. Summed over the polar modes, α is 0.64, and with a mean phonon of 73 meV the length √(ħ/2mω) is 7.2 Å. The polaron is bound by 46.9 meV, and its mass is 1.2. By direction and band, the masses run from about 0.062 to 5.4 or more, so one mass stands for them only roughly. By another interpolation of the bands, summed over the whole zone with any other valleys, the conductivity mass is about 0.98 or less instead, so the polaron's mass counts as no value.", "Each band within 0.12 eV of an edge is calculated out to 0.4 Å⁻¹ from it, and interpolated smoothly between the calculated directions. The conductivity mass is from the carriers' mean squared speed in those bands, by Boltzmann's weights. Their kT is set to two fifths of the phonons' energy, so that a parabolic band's current would be carried at that energy.", "For the coupling and the range of masses, a band is taken as a parabola in each direction, which understates α and the polaron's mass where it flattens further out. Where it doesn't reach the phonons' energy, the parabola is fitted where it comes nearest to that, and is rough. In the coupling, a split-off band counts by its Boltzmann factor at 300 K, or is left out if it's over 0.04 eV away and flat in some direction. A polaron's mass is the conductivity mass times the factor that Feynman's whole solution gives for the ellipsoid that best fits its band.", "With so narrow a calculated gap, ε∞ and a light band's mass can be far off, and the polarons' values with them.", "The remaining notes are on the crystal's structure and ground state.", "The crystal lies 8 meV per atom above another structure of this formula, one from the Materials Project in space group Pna2_1.", "In r²SCAN, a gap as narrow as this crystal's is often half the real one, or less."]}, "run_times": {"this_property": ["r²SCAN DFPT Γ-point phonons, permittivity and Born charges with their ground state (8 atoms, 400 k-points, further k-points of its own for the field's response): 32 s on 16 vCPUs (AMD EPYC).", "r²SCAN single point with band energies (8 atoms, 200 k-points, bands at 49 k-points): 10 s on 4 vCPUs (AMD EPYC).", "Together these used 9.2 vCPU-minutes."]}}